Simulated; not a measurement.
{"formula": "C12H9CoO4", "space_group": "C2/c", "property": "band gap", "method": {"name": "HSE06, without phonons or spin–orbit coupling, but for the values that name the coupling", "program": "dft", "known_error": "In our tests on eight compounds of Cr, Fe, Co or Ni without moments, HSE06's gap was always wider than the measured one, by 0.5 to 2.3 eV, about as much as it lay above plain r²SCAN's."}, "notes": ["If this gap lies between the filled and the empty d levels of Co, HSE06 may overstate it, since in pyrite it sets such levels over 1 eV farther apart than GW does (Zhang and Jiang, 2021, Front. Chem. 9, 747972).", "Coordinates of k are in the reciprocal axes of the conventional cell."], "values": {"band_gap_eV": 4.1, "gap_type": "direct", "valence_top_at": "zone-boundary point k = (0, 1, 0)", "conduction_bottom_at": "zone-boundary point k = (0, 1, 0)", "least_direct_gap_eV": 4.1, "band_gap_with_spin_orbit_eV": 4.09}, "structure": {"cell": {"a": 7.208, "b": 10.742, "c": 12.162, "beta": 94.15}, "sites": [["Co", "4c", 0.25, 0.25, 0], ["H", "4e", 0, 0.0463, 0.25], ["H", "8f", 0.0409, 0.2791, 0.3657], ["H", "8f", 0.1159, 0.2298, 0.5844], ["H", "8f", 0.1297, 0.3586, 0.8042], ["H", "8f", 0.1546, 0.0084, 0.0529], ["C", "8f", 0.0152, 0.2953, 0.5482], ["C", "8f", 0.025, 0.3203, 0.0662], ["C", "8f", 0.1129, 0.365, 0.8915], ["C", "8f", 0.1771, 0.4064, 0.0763], ["C", "8f", 0.22, 0.0547, 0.8181], ["C", "8f", 0.2299, 0.4345, 0.9679], ["O", "8f", 0.116, 0.0424, 0.3269], ["O", "8f", 0.2372, 0.1154, 0.7336]], "relaxed_in": "r²SCAN+rVV10", "starting_structure": "a measured one from the Crystallography Open Database"}, "ground_state": {"method": "r²SCAN+rVV10", "program": "dft", "energy_above_hull_meV_per_atom": 222, "band_gap_eV": 2.73, "magnetic_order": "none"}, "notes_on_the_results": {"notes": ["The gap with spin–orbit coupling is HSE06's, less the 0.01 eV that the coupling takes from the gap in r²SCAN on this structure.", "The remaining notes are on the crystal's structure and ground state.", "Its volume ends 6% smaller than in the measured structure from which it began. The calculation leaves out thermal and zero-point expansion."]}, "run_times": {"this_property": ["HSE06 single point with band energies (52 atoms, 30 k-points, bands at 5 k-points): 61 s on 32 vCPUs (AMD EPYC).", "r²SCAN single point, 2 runs (52 atoms): 7 s (24 k-points) and 14 s (100 k-points) on 16 vCPUs (AMD EPYC).", "r²SCAN single point with band energies, 2 runs (52 atoms, 24 k-points): 9 s (bands at 5 k-points) and 16 s (bands at 51 k-points) on 16 vCPUs (AMD EPYC).", "r²SCAN+SOC single point with band energies (52 atoms, 24 k-points, with a search for the band edges over many further k-points): 31 s on 16 vCPUs (AMD EPYC).", "Together these used 53 vCPU-minutes.", "Of these, the runs added for a study of the band edges with spin–orbit coupling (methods run: r²SCAN, r²SCAN+SOC) used 21 vCPU-minutes.", "A calculation may also rest on runs that weren't added for it."]}}